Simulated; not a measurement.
{"fragment": "CH3C(N)NC(CH2)O", "formula": "C4H5N2O", "face": "Cu(111)", "about": "Part of a network of reactions for the thermal atomic layer deposition of Cu on itself. The slab was cut from the crystal at rev-vdW-DF2's lattice (a = 3.608 Å), and is 6.2 Å thick, with its lowest 50% of atoms held. In rev-vdW-DF2's tests of this slab with Cl, CO and an adatom, a finer k-mesh than the energies' moved an energy of adsorption by up to 0.02 eV (1.4%), a wider cell (where the site was the same) by 0.03 eV (2.2%), and more held layers by 0.04 eV (3.0%), where the percentages are of those energies' mean size.", "method": "Plane-wave PAW DFT. rev-vdW-DF2 made the structures and vibrations, from starts that learned potentials proposed, and r²SCAN+rVV10, optB88-vdW and RPBE are single points on those structures. optB88-vdW is close kin to rev-vdW-DF2, so their agreement shows little, and RPBE has no dispersion, so it binds large fragments too weakly. A star marks what is adsorbed. Each fragment is alone in its cell on a clean face, where a film that grows is crowded and rough. Energies are electronic, with no zero-point energy unless they say so. The slab is Cu64, with its lowest 32 atoms held, in a cell of 0.90 nm² by 25 Å, with a dipole correction. Its k-mesh is 2×2 shifted for structures and 4×4 shifted for energies, which are extrapolated from a Gaussian smearing of 0.2 eV. Each energy had a search for lower electronic states. rev-vdW-DF2's also tested for a magnet, and the other methods have spin only where it found one. Free molecules and solids were relaxed in rev-vdW-DF2 too, in cells and meshes of their own, and each method has one cutoff for them and the slab. Atoms count as bonded within 1.22 times the sum of their covalent radii plus 0.1 Å, and hollows of different stacking aren't told apart. Wavenumbers are with the slab held still, so by the reduced mass the stretch of a bond to one of its atoms is too low, by up to about half where that atom is much the lighter.", "search": "The learned potential PET-MAD relaxed 112 starts, which were made by docking it at random sites. It then tried 96 changes to the lowest. Another learned potential relaxed 144 more starts. DFT relaxed 5 of the proposed structures.", "known_errors": ["Against 9 binding energies of H, O and small molecules on Ru, Rh and Ir, derived from measurements, the mean absolute error was 0.33 eV (29% of the mean size) in rev-vdW-DF2, 0.49 (43%) in r²SCAN+rVV10, 0.33 (29%) in optB88-vdW and 0.29 (25%) in RPBE. In rev-vdW-DF2, all of them were too strong. RPBE's error is mostly that of NH₃ and two alkanes, which it binds too weakly or not at all. In rev-vdW-DF2, 7 differences between them of over 0.2 eV (0.61 on average) were 25% off, and 100% had the right sign. So rev-vdW-DF2 missed our pass mark (0.2 eV and 25%, with differences under 50% off and 85% right in sign). Trends between faces are barely tested. No measured case had a halogen, a precursor or a large ligand, or was on Mo or a compound.", "A random 75 early fragments were searched again, about three times as hard and from another seed. In rev-vdW-DF2 that found a state over 0.1 eV lower (3% of a mean formation energy) in 6 of them, by at most 0.8 eV. The larger ones among them had had about 50 to 65 starts on PET-MAD, where later ones have 112."], "first_starts_that_became_something_else_on_PET-MAD": {"cyclo[C(CH3)N(C(CH2)(O))N]*": 1, "cyclo[C(CH3)NC(O)CH2N]*": 1}, "formation_energy_eV": {"reaction": "4 CH4(g) + H2O(g) + 2 NH3(g) → CH3C(N)NC(CH2)O* + 9.5 H2(g)", "rev-vdW-DF2": 5.98, "r²SCAN+rVV10": 6.27, "optB88-vdW": 5.79, "RPBE": 8.26, "range": "2.47 eV, 38% of their mean size (0.48 eV without RPBE)", "signs": "agree"}, "in_rev-vdW-DF2": {"bonded": "C to 1 Cu; O to 1 Cu; N to 3 Cu", "bonds_to_the_slab_Å": {"C1–Cu(s)": [2.1], "O5–Cu(s)": [2.01], "N12–Cu(s)": [1.91, 1.94, 1.95]}, "own_bonds_Å": {"C1–C4": 1.44, "C4–O5": 1.3, "C4–N6": 1.36, "N6–C7": 1.31, "C7–C8": 1.5, "C7–N12": 1.37}, "bader_charge_e": -1.24, "bader_charges_e": {"C1": -0.19, "C4": 1.15, "O5": -1.11, "N6": -1.16, "C7": 1.06, "C8": 0.03, "N12": -1.16}, "work_function_eV": {"clean": 5.02, "with_it": 4.87}, "d_band_centre_of_the_bonded_atoms_when_clean_eV": -2.44, "largest_move_of_a_slab_atom_Å": 0.17, "wavenumbers_cm-1": "63 84 89 102 142 203 253 281 326 333 397 495 544 603 639 675 691 853 905 944 997 1013 1023 1241 1272 1341 1346 1399 1413 1421 1497 2920 2946 2998 3059 3070", "poses_and_their_eV_above_it_on_the_structures_mesh": [["C to 1 Cu; O to 1 Cu; N to 3 Cu", 0.0], ["C to 1 Cu; O to 1 Cu; N to 3 Cu", 0.09], ["C to 1 Cu (×2); O to 1 Cu; N to 1 Cu; N to 3 Cu", 0.11]], "structure_Å": "C1 0.00 0.00 2.09; H2 1.09 0.13 2.15; H3 -0.35 -0.87 2.65; C4 -0.73 1.22 2.33; O5 -0.30 2.36 1.86; N6 -1.87 1.20 3.06; C7 -3.06 1.45 2.56; C8 -4.22 1.57 3.50; H9 -3.92 1.40 4.53; H10 -5.01 0.86 3.21; H11 -4.66 2.58 3.40; N12 -3.29 1.56 1.22; Cu(s) -0.65 -0.04 0.10; Cu(s) 0.60 2.35 0.06; Cu(s) -1.96 2.36 0.04; Cu(s) -4.63 2.33 0.11; Cu(s) -3.26 0.01 0.05"}, "run_times": ["a search for a fragment's poses with the learned potential PET-MAD (76 atoms): 659 s on 16 vCPUs (AMD EPYC).", "relaxations with a learned potential, and not DFT (76 atoms): 32 s on one shared H100.", "rev-vdW-DF2 relaxation of a slab, 6 runs (64 to 76 atoms): 33 to 723 s each on 16 vCPUs (AMD EPYC, Intel Xeon).", "rev-vdW-DF2 single point on a slab, with a search for lower electronic states, 3 runs (64 to 76 atoms): 22 to 913 s each on 16 vCPUs (AMD EPYC, Intel Xeon).", "r²SCAN+rVV10 single point on a slab, with a search for lower electronic states, 2 runs (64 to 76 atoms): 210 to 734 s each on 16 vCPUs (AMD EPYC, Intel Xeon).", "optB88-vdW single point on a slab, with a search for lower electronic states, 2 runs (64 to 76 atoms): 71 to 73 s each on 16 vCPUs (AMD EPYC, Intel Xeon).", "RPBE single point on a slab, with a search for lower electronic states, 2 runs (64 to 76 atoms): 50 to 96 s each on 16 vCPUs (AMD EPYC, Intel Xeon).", "rev-vdW-DF2 force constants of an adsorbate by finite differences in the DFT code, 2 runs (76 atoms): 580 to 1,041 s each on 16 vCPUs (AMD EPYC, Intel Xeon)."]}